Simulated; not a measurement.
{"material": "CoAl(110) on B-ended W₂B(001) (CuAl₂ structure)", "family": "metal films on borides", "design": {"metal": "CoAl(110)", "substrate": "W2B(001):B"}, "interface": "CoAl(110) on B-ended W₂B(001) (CuAl₂ structure)", "metal_structure": "caesium chloride", "model": "A clean film on a clean face, at 0 K. It is strained to a common cell with at least six of its atoms to a layer, and never to a smaller one or a multiple of that, even where the two lattices match, so it usually meets the face at many different sites. The work of adhesion is the work to part them, or twice the metal's surface energy if that is less. The contact angle follows from it by the Young–Dupré equation.", "method": "r²SCAN+rVV10 with PAW at 450 eV, in the DFT code. The learned potential PET-MAD searched for the face's reconstruction and the film's placing, and DFT relaxed the lowest that it found, with the ceramic's lower half held and the film's outer layers rigid. There is no dipole correction. Each material's crystal and surface energy, and an insulator's band edges, were calculated once beforehand, and aren't among this design's timed runs.", "check_against_measurements": {"summary": "The work of adhesion was compared with published wetting, mostly read at second hand (Samsonov 1973, Passerone 2006 and 2007, and others). Nearly all is of liquid drops, whose works were divided by 0.78, the median ratio of the liquids' measured tensions to the calculated surface energies. On 18 pairs, changes were 1.21 J/m² off, against 1.36 for predicting none. All 18 were calculated to wet fully, though 13 were measured at over 90°, perhaps on oxidised faces. Each value is then twice the metal's surface energy, whatever the substrate. With one disputed pair, Cu on TiB₂, the method is no better than predicting no change. The height is unchecked. Those pairs are all on TiB₂, ZrB₂ and HfB₂, so the other borides are unchecked, as are films of Sb, Bi and compounds.", "properties": {"work of adhesion": {"bar": "missed, with an error in a change of 1.21 J/m² where at most 0.45 was allowed, and 55% of signs right where 80% were needed", "least_change_taken_as_resolved": "1.3 J/m²"}}}, "warnings": ["This face's ending names its highest atoms, or an ionic crystal's highest cation, which needn't make up its whole outer plane.", "The film is perfectly ordered, and none of its elements is let gather at a face. Its contact angle is only formal."], "work_of_adhesion_J_per_m2": 4.15, "work_to_part_J_per_m2": 4.15, "work_to_part_before_sides_relax_J_per_m2": 5.0, "work_to_part_by_PET_MAD_J_per_m2": 3.72, "given_back_as_sides_relax_J_per_m2": {"film": 0.52, "ceramic": 0.33}, "contact_angle_degrees": 56, "metal_surface_energy_J_per_m2": 2.67, "ceramic_surface_energy_mean_of_both_faces_J_per_m2": 3.58, "first_layer_above_highest_ceramic_atom_angstrom": 1.46, "first_layer_to_nearest_ceramic_atom": {"Al–W": {"least_angstrom": 2.66, "mean_angstrom": 2.77, "film_atoms": 8, "film_atoms_near_the_least": 8, "near_means_within_angstrom": 0.35}, "Al–B": {"least_angstrom": 2.06, "mean_angstrom": 2.29, "film_atoms": 8, "film_atoms_near_the_least": 4, "near_means_within_angstrom": 0.35}, "Co–W": {"least_angstrom": 2.54, "mean_angstrom": 2.59, "film_atoms": 8, "film_atoms_near_the_least": 8, "near_means_within_angstrom": 0.35}, "Co–B": {"least_angstrom": 2.03, "mean_angstrom": 2.12, "film_atoms": 8, "film_atoms_near_the_least": 8, "near_means_within_angstrom": 0.35}}, "in_the_top_angstrom_of_a_cell_of_the_bare_face": "2 B and 4 W", "area_angstrom2": 92.4, "film_principal_strains": [0.0447, -0.015], "angle_as_laid_between_film_shortest_in_plane_bond_and_face_shortest_repeat_degrees": 33.7, "k_mesh": [5, 2, 1], "crystals": ["W₂B is indexed in I4/mcm, with a = 5.551 Å, c = 4.748 Å, as DFT relaxed it. It started from the Crystallography Open Database's entry 1511333, which PET-MAD relaxed first.", "CoAl is indexed in Pm-3m, with a = 2.818 Å, as DFT relaxed it. It started from the Materials Project's entry mp-284, which PET-MAD relaxed first."], "structure_relaxed_by_PET_MAD": {"cell_angstrom": [[5.551, 0.0, 0.0], [0.0, 16.652, 0.0], [0.0, 0.0, 26.459]], "elements": ["W", "W", "W", "W", "W", "W", "W", "W", "W", "W", "W", "W", "B", "B", "B", "B", "B", "B", "W", "W", "W", "W", "W", "W", "W", "W", "W", "W", "W", "W", "B", "B", "B", "B", "B", "B", "W", "W", "W", "W", "W", "W", "W", "W", "W", "W", "W", "W", "B", "B", "B", "B", "B", "B", "W", "W", "W", "W", "W", "W", "W", "W", "W", "W", "W", "W", "B", "B", "B", "B", "B", "B", "Al", "Al", "Al", "Al", "Al", "Al", "Al", "Al", "Co", "Co", "Co", "Co", "Co", "Co", "Co", "Co", "Al", "Al", "Al", "Al", "Al", "Al", "Al", "Al", "Co", "Co", "Co", "Co", "Co", "Co", "Co", "Co", "Al", "Al", "Al", "Al", "Al", "Al", "Al", "Al", "Co", "Co", "Co", "Co", "Co", "Co", "Co", "Co", "Al", "Al", "Al", "Al", "Al", "Al", "Al", "Al", "Co", "Co", "Co", "Co", "Co", "Co", "Co", "Co"], "positions_angstrom": [[4.522, 1.905, 5.502], [4.522, 7.456, 5.502], [4.522, 13.006, 5.502], [1.036, 3.651, 5.5], [1.036, 9.202, 5.5], [1.036, 14.753, 5.5], [1.902, 1.037, 5.5], [1.902, 6.588, 5.5], [1.902, 12.139, 5.5], [3.643, 4.522, 5.502], [3.643, 10.073, 5.502], [3.643, 15.624, 5.502], [2.777, 2.777, 6.728], [2.777, 8.328, 6.728], [2.777, 13.878, 6.728], [0.0, 0.002, 6.361], [0.0, 5.552, 6.361], [0.0, 11.103, 6.361], [1.798, 4.615, 7.799], [1.798, 10.165, 7.799], [1.798, 15.716, 7.799], [3.756, 0.938, 7.797], [3.756, 6.488, 7.797], [3.756, 12.039, 7.797], [4.614, 3.754, 7.798], [4.614, 9.304, 7.798], [4.614, 14.855, 7.798], [0.937, 1.797, 7.798], [0.937, 7.348, 7.798], [0.937, 12.899, 7.798], [0.0, 0.0, 9.002], [0.0, 5.551, 9.002], [0.0, 11.102, 9.002], [2.775, 2.775, 9.002], [2.775, 8.326, 9.002], [2.775, 13.877, 9.002], [4.613, 1.849, 10.218], [4.568, 7.398, 10.171], [4.64, 12.922, 10.212], [0.936, 3.704, 10.216], [0.908, 9.283, 10.212], [0.98, 14.806, 10.171], [1.875, 0.966, 10.214], [1.803, 6.489, 10.17], [1.848, 12.04, 10.214], [3.678, 4.59, 10.216], [3.704, 10.168, 10.218], [3.748, 15.718, 10.171], [2.775, 2.776, 11.501], [2.711, 8.32, 11.386], [2.841, 13.884, 11.385], [0.066, -0.007, 11.37], [-0.064, 5.558, 11.371], [0.002, 11.102, 11.481], [1.683, 4.598, 12.647], [1.814, 10.136, 12.614], [2.009, 15.792, 12.449], [3.865, 0.956, 12.645], [3.539, 6.412, 12.447], [3.735, 12.067, 12.609], [4.593, 3.743, 12.612], [4.462, 9.284, 12.645], [4.788, 14.74, 12.448], [0.958, 1.808, 12.613], [0.765, 7.465, 12.449], [1.089, 12.921, 12.648], [0.149, -0.175, 13.306], [-0.152, 5.727, 13.307], [-0.002, 11.103, 13.508], [2.774, 2.776, 13.502], [2.625, 8.152, 13.306], [2.925, 14.052, 13.305], [5.456, 17.455, 15.112], [5.359, 13.16, 14.945], [5.742, 9.045, 14.944], [5.645, 21.401, 15.112], [2.583, 17.371, 14.944], [2.681, 13.076, 15.11], [2.869, 9.13, 15.112], [2.966, 21.486, 14.944], [4.139, 19.378, 15.013], [3.904, 15.381, 14.762], [4.186, 11.052, 15.015], [4.423, 7.059, 14.761], [6.96, 19.48, 15.013], [6.678, 15.148, 14.763], [6.916, 11.153, 15.015], [7.199, 6.822, 14.762], [5.55, 19.427, 17.015], [5.469, 15.272, 16.914], [5.55, 11.101, 17.006], [5.63, 6.93, 16.915], [2.774, 19.427, 17.005], [2.694, 15.257, 16.915], [2.774, 11.101, 17.016], [2.856, 6.946, 16.915], [4.089, 17.334, 16.987], [4.128, 13.183, 16.985], [4.237, 9.009, 16.987], [4.198, 21.508, 16.984], [6.903, 17.346, 16.985], [6.864, 13.195, 16.987], [6.974, 9.02, 16.984], [7.013, 21.52, 16.987], [5.551, 17.345, 18.967], [5.551, 13.182, 18.967], [5.551, 9.019, 18.967], [5.551, 21.508, 18.967], [2.775, 17.345, 18.967], [2.775, 13.182, 18.967], [2.775, 9.019, 18.967], [2.775, 21.508, 18.967], [4.163, 19.426, 18.967], [4.163, 15.263, 18.967], [4.163, 11.1, 18.967], [4.163, 6.937, 18.967], [6.938, 19.426, 18.967], [6.938, 15.263, 18.967], [6.938, 11.1, 18.967], [6.938, 6.937, 18.967], [5.551, 19.426, 20.959], [5.551, 15.263, 20.959], [5.551, 11.1, 20.959], [5.551, 6.937, 20.959], [2.775, 19.426, 20.959], [2.775, 15.263, 20.959], [2.775, 11.1, 20.959], [2.775, 6.937, 20.959], [4.163, 17.345, 20.959], [4.163, 13.182, 20.959], [4.163, 9.019, 20.959], [4.163, 21.508, 20.959], [6.938, 17.345, 20.959], [6.938, 13.182, 20.959], [6.938, 9.019, 20.959], [6.938, 21.508, 20.959]]}, "structure_relaxed_by_DFT": {"cell_angstrom": [[5.551, 0.0, 0.0], [0.0, 16.652, 0.0], [0.0, 0.0, 26.459]], "elements": ["W", "W", "W", "W", "W", "W", "W", "W", "W", "W", "W", "W", "B", "B", "B", "B", "B", "B", "W", "W", "W", "W", "W", "W", "W", "W", "W", "W", "W", "W", "B", "B", "B", "B", "B", "B", "W", "W", "W", "W", "W", "W", "W", "W", "W", "W", "W", "W", "B", "B", "B", "B", "B", "B", "W", "W", "W", "W", "W", "W", "W", "W", "W", "W", "W", "W", "B", "B", "B", "B", "B", "B", "Al", "Al", "Al", "Al", "Al", "Al", "Al", "Al", "Co", "Co", "Co", "Co", "Co", "Co", "Co", "Co", "Al", "Al", "Al", "Al", "Al", "Al", "Al", "Al", "Co", "Co", "Co", "Co", "Co", "Co", "Co", "Co", "Al", "Al", "Al", "Al", "Al", "Al", "Al", "Al", "Co", "Co", "Co", "Co", "Co", "Co", "Co", "Co", "Al", "Al", "Al", "Al", "Al", "Al", "Al", "Al", "Co", "Co", "Co", "Co", "Co", "Co", "Co", "Co"], "positions_angstrom": [[4.522, 1.905, 5.502], [4.522, 7.456, 5.502], [4.522, 13.006, 5.502], [1.036, 3.651, 5.5], [1.036, 9.202, 5.5], [1.036, 14.753, 5.5], [1.902, 1.037, 5.5], [1.902, 6.588, 5.5], [1.902, 12.139, 5.5], [3.643, 4.522, 5.502], [3.643, 10.073, 5.502], [3.643, 15.624, 5.502], [2.777, 2.777, 6.728], [2.777, 8.328, 6.728], [2.777, 13.878, 6.728], [0.0, 0.002, 6.361], [0.0, 5.552, 6.361], [0.0, 11.103, 6.361], [1.798, 4.615, 7.799], [1.798, 10.165, 7.799], [1.798, 15.716, 7.799], [3.756, 0.938, 7.797], [3.756, 6.488, 7.797], [3.756, 12.039, 7.797], [4.614, 3.754, 7.798], [4.614, 9.304, 7.798], [4.614, 14.855, 7.798], [0.937, 1.797, 7.798], [0.937, 7.348, 7.798], [0.937, 12.899, 7.798], [0.0, 0.0, 9.002], [0.0, 5.551, 9.002], [0.0, 11.102, 9.002], [2.775, 2.775, 9.002], [2.775, 8.326, 9.002], [2.775, 13.877, 9.002], [4.612, 1.83, 10.211], [4.564, 7.39, 10.164], [4.633, 12.915, 10.203], [0.939, 3.721, 10.212], [0.918, 9.289, 10.204], [0.987, 14.813, 10.165], [1.862, 0.968, 10.203], [1.793, 6.498, 10.165], [1.842, 12.052, 10.216], [3.688, 4.583, 10.202], [3.709, 10.151, 10.215], [3.758, 15.706, 10.164], [2.776, 2.776, 11.53], [2.718, 8.313, 11.387], [2.834, 13.891, 11.388], [0.057, -0.014, 11.367], [-0.057, 5.565, 11.367], [0.001, 11.102, 11.519], [1.696, 4.577, 12.61], [1.815, 10.12, 12.609], [1.99, 15.802, 12.441], [3.856, 0.974, 12.61], [3.562, 6.402, 12.441], [3.737, 12.084, 12.61], [4.588, 3.755, 12.605], [4.47, 9.301, 12.611], [4.763, 14.73, 12.443], [0.962, 1.797, 12.605], [0.788, 7.474, 12.442], [1.082, 12.903, 12.611], [0.127, -0.19, 13.318], [-0.125, 5.742, 13.319], [0.001, 11.102, 13.492], [2.776, 2.776, 13.491], [2.651, 8.134, 13.323], [2.901, 14.07, 13.323], [5.462, 17.468, 15.11], [5.376, 13.159, 14.942], [5.726, 9.045, 14.942], [5.64, 21.387, 15.11], [2.6, 17.371, 14.94], [2.688, 13.06, 15.111], [2.864, 9.144, 15.11], [2.952, 21.485, 14.94], [4.142, 19.388, 14.994], [3.924, 15.393, 14.751], [4.184, 11.063, 14.997], [4.402, 7.065, 14.75], [6.96, 19.468, 14.994], [6.701, 15.14, 14.751], [6.919, 11.141, 14.996], [7.178, 6.809, 14.75], [5.551, 19.428, 17.011], [5.477, 15.274, 16.901], [5.551, 11.102, 16.987], [5.625, 6.929, 16.9], [2.776, 19.428, 16.986], [2.702, 15.254, 16.901], [2.776, 11.102, 17.012], [2.85, 6.948, 16.901], [4.09, 17.332, 16.97], [4.128, 13.182, 16.976], [4.236, 9.006, 16.971], [4.2, 21.509, 16.975], [6.903, 17.346, 16.974], [6.866, 13.197, 16.971], [6.975, 9.021, 16.975], [7.012, 21.523, 16.97], [5.551, 17.346, 18.954], [5.551, 13.183, 18.954], [5.551, 9.02, 18.954], [5.551, 21.509, 18.954], [2.776, 17.346, 18.954], [2.776, 13.183, 18.954], [2.776, 9.02, 18.954], [2.776, 21.509, 18.954], [4.163, 19.428, 18.954], [4.163, 15.264, 18.954], [4.163, 11.101, 18.954], [4.163, 6.938, 18.954], [6.939, 19.428, 18.954], [6.939, 15.264, 18.954], [6.939, 11.101, 18.954], [6.939, 6.938, 18.954], [5.551, 19.428, 20.946], [5.551, 15.264, 20.946], [5.551, 11.101, 20.946], [5.551, 6.938, 20.946], [2.776, 19.428, 20.946], [2.776, 15.264, 20.946], [2.776, 11.101, 20.946], [2.776, 6.938, 20.946], [4.163, 17.346, 20.946], [4.163, 13.183, 20.946], [4.163, 9.02, 20.946], [4.163, 21.509, 20.946], [6.939, 17.346, 20.946], [6.939, 13.183, 20.946], [6.939, 9.02, 20.946], [6.939, 21.509, 20.946]]}, "notes_on_the_results": {"warnings": ["The ceramic's top, from which the height is taken, is at its highest B, and 0.21 Å above the bare face's. Of the atoms in its outer 1 Å, 2 of 6 B have risen by 0.21 to 0.22 Å and 4 of 12 W have sunk by 0.10 Å. The rest have kept their heights within 0.1 Å."]}, "run_times": ["search of a film's placings with PET-MAD (136 atoms): 103 s on 16 vCPUs (AMD EPYC).", "r²SCAN+rVV10 relaxation of a slab, 5 runs (64 to 136 atoms): 37 to 391 s each on 16 vCPUs (AMD EPYC, Intel Xeon)."]}